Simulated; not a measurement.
{"formula": "MnInCl6", "space_group": "C2", "property": "magnetic ordering temperature, exchange couplings and magnons", "method": {"name": "r²SCAN+U+rVV10 (U = 1.7 eV on Mn) fit to collinear orders' energies, with a classical Monte Carlo", "program": "The DFT code and UppASD 6.0.2", "known_error": "On oxides and fluorides with a U it was mostly too low, and came within a quarter of the measured ordering temperature for 7 of 9 in our first test but only 1 of 11 in a second, where it gave 0.1 to 2 times the measured one, and it was far too high for a ferromagnetic iodide."}, "notes": ["These values belong to the calculated collinear order, which may well not be the real one, and another order would have others.", "The couplings are from the energies of collinear orders, with the relaxed crystal held. 18 runs were made, in cells of up to 32 atoms. The k-meshes have 24 to 60 points.", "The Curie–Weiss temperature is much rougher than an ordering temperature, and can have the wrong sign where couplings compete.", "A coupling's neighbours are the number of such pairs that an atom of its first site has, on average.", "With the same couplings, quantum spins S would have mean-field and Curie–Weiss temperatures (S + 1)/S times as large as these classical ones.", "With a U the couplings and magnons may still be too strong. Classical spins order too low, which can hide that in the temperature.", "The remaining notes are on the crystal's structure and ground state.", "In our tests on five chlorides and bromides, the gap in r²SCAN with a U was up to 1.5 eV too narrow.", "r²SCAN+U+rVV10 can choose the wrong magnetic order, or give one to a crystal that really has none."], "caution": "Some of these results are doubtful; see the notes after them.", "structure": {"cell": {"a": 6.132, "b": 11.066, "c": 6.087, "beta": 106.92}, "sites": [["Mn", "2a", 0, 0, 0], ["In", "2a", 0, 0.6759, 0], ["Cl", "4c", 0.2267, 0.8387, 0.2452], ["Cl", "4c", 0.2367, 0.0053, 0.7712], ["Cl", "4c", 0.2441, 0.152, 0.2476]], "relaxed_in": "r²SCAN+U+rVV10 (U = 1.7 eV on Mn)", "starting_structure": "a calculated one from the Open Quantum Materials Database"}, "values": {"curie_temperature_K": null, "mean_field_temperature_K": null, "curie_weiss_temperature_K": 5.3, "model_keeps_the_order": null, "magnon_bandwidth_meV": null, "mean_spins_with_what_they_induce_μB": {"Mn": 4.0}, "chief_couplings": [{"pair": "Mn–Mn", "distance_Å": 6.09, "neighbours": 2, "J_meV": 0.23}, {"pair": "Mn–Mn", "distance_Å": 6.13, "neighbours": 2, "J_meV": -0.03}, {"pair": "Mn–Mn", "distance_Å": 7.28, "neighbours": 2, "J_meV": -0.09}, {"pair": "Mn–Mn", "distance_Å": 8.14, "neighbours": 4, "J_meV": 0.29}]}, "ground_state": {"method": "r²SCAN+U+rVV10", "program": "dft", "energy_above_hull_meV_per_atom": 17, "magnetic_order": "ferromagnetic", "kind_of_order_is_decided_in_this_method": false}, "notes_on_the_results": {"notes": ["They are fitted to E = −Σ J e·e over pairs of unit vectors, so a positive J favours parallel spins. There are 6 couplings, out to 9.4 Å, which take in those of longer bonds. Of the couplings, 2 are too small to tell from none, and taken as none. The fit misses the energies by 0.02 meV per spin, where those energies span 1.5 meV per spin. So large a misfit could hide weak couplings that matter, so the results are rough.", "All of one atom's couplings add up to: Mn +1.38 meV.", "Cooled in UppASD, the model ends in a spiral with a period of about 18 Å, 0.03 meV per spin below this order. That gain is 4.1% of the cooled state's energy. In that state the Mn–Mn pairs at 7.28 Å that are parallel in this order have a mean cosine of +0.10, and the Mn–Mn pairs at 8.14 Å that are parallel in this order have a mean cosine of +0.91. The gain is under twice what the fit misses its own energies by, so it doesn't show which state is really lower.", "In a classical Monte Carlo (UppASD) the cooled state orders at 3.4 K, against 5.5 K in mean field. Since that state isn't the collinear order that was calculated, neither of its temperatures is given as a value.", "The remaining notes are on the crystal's structure and ground state.", "The magnetic order is undecided, since the lowest states are too close to rank with confidence.", "The gap depends on the order: in r²SCAN+U+rVV10 and on the same k-points, another state, with opposed spins and no net moment, has a gap that is 0.13 eV wider."]}, "run_times": {"this_property": ["r²SCAN+U+rVV10 single point, 18 runs (spin-polarised): from 6 s (16 atoms, 48 k-points) to 69 s (32 atoms, 24 k-points) on 16 vCPUs, summing to 8.9 min.", "UppASD, classical Heisenberg Monte Carlo temperature scan with the model's ground state (1 spin and 5 couplings per cell, supercells of some thousands of spins): 21 s on 16 vCPUs (Intel Xeon).", "Together these used 2.5 vCPU-hours."]}}